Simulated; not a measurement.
{"formula": "Ir4ZnAl3", "space_group": "Pmmm", "property": "relaxed structure and formation energy", "method": {"name": "r²SCAN", "program": "our DFT code", "known_error": "On alloys and other crystals with few anions or none in our tests, it missed measured formation enthalpies by 0.05 eV per atom and volumes by 1.5% on average. Its competing phases and elements may have used any of our builds. Put on one zero, their energies agreed within 0.13 meV per atom in nine of ten, but about one magnetic run in fifty ended in another state."}, "notes": ["A learned potential took the relaxation's first steps, and DFT finished it. No distortion of lower symmetry was looked for, except any that an order of spins or orbitals brings, so the crystal may be unstable against one.", "The values with spin–orbit coupling rest on a further run, with no atom moved. All the others leave it out. In our tests on six compounds, our DFT code and VASP differed by 0.01 eV per atom on average in the coupling's effect on the formation energy.", "The hull is built from a list of measured and predicted phases of these elements, in the same method. Most of those were relaxed by a learned potential and then loosely by DFT, which in a few left the potential's cell as it was.", "In our tests the cohesive energies of 22 transition metals missed by 0.4 eV per atom on average, and a compound carries its elements' errors in proportion.", "The states at the Fermi level are averaged over about 0.1 eV.", "A label such as Ir1 counts that element's sites, in the structure's order.", "The formation energy is relative to fcc Ir, hcp Zn and fcc Al."], "values": {"formation_energy_eV_per_atom": -0.883, "energy_above_hull_meV_per_atom": 7, "cohesive_energy_eV_per_atom": 5.98, "band_gap_eV": 0.0, "states_at_fermi_level_per_eV_per_atom": 0.14, "unenhanced_sommerfeld_coefficient_mJ_per_K2_per_mol_of_atoms": 0.33, "density_g_per_cm3": 14.16, "volume_Å3_per_atom": 13.41, "magnetic_order": "none", "formation_energy_with_spin_orbit_eV_per_atom": -0.858, "band_gap_with_spin_orbit_eV": 0.0, "states_at_fermi_level_with_spin_orbit_per_eV_per_atom": 0.14, "dimensions_of_bonding": 3, "is_polar": false, "nearest_neighbours_Å": {"Ir–Al": 2.55, "Ir–Zn": 2.59}, "neighbours": {"Ir1": "4 Al at 2.57 Å, 4 Zn at 2.59 Å and 6 Ir (2 at 2.99 and 4 at 3.03 Å)", "Ir2": "8 Al (4 at 2.59 and 4 at 2.61 Å) and 6 Ir (4 at 2.96 and 2 at 2.99 Å)", "Ir3": "6 Al (2 at 2.55 and 4 at 2.59 Å), 2 Zn at 2.63 Å and 6 Ir (2 at 2.96, 2 at 2.99 and 2 at 3.03 Å)", "Zn": "8 Ir (4 at 2.59 and 4 at 2.63 Å), 4 Al at 2.98 Å and 2 Zn at 2.99 Å", "Al1": "8 Ir (4 at 2.55 and 4 at 2.59 Å) and 6 Al (2 at 2.99 and 4 at 3.01 Å)", "Al2": "8 Ir (2 at 2.57, 4 at 2.59 and 2 at 2.61 Å), 2 Zn at 2.98 Å and 4 Al (2 at 2.99 and 2 at 3.01 Å)"}, "lowest_mixture_of_other_formulas": [{"formula": "Ir3ZnAl2", "space_group": "P4/mmm", "share_of_atoms": 0.5, "formation_energy_eV_per_atom": -0.823, "structure_is_from": "Alexandria"}, {"formula": "Ir6ZnAl5", "space_group": "Cmmm", "share_of_atoms": 0.5, "formation_energy_eV_per_atom": -0.949, "structure_is_from": "Alexandria"}], "energy_above_that_mixture_meV_per_atom": 3}, "structure": {"cell": {"a": 2.989, "b": 4.239, "c": 8.468}, "sites": [["Ir", "1a", 0, 0, 0], ["Ir", "1c", 0, 0, 0.5], ["Ir", "2r", 0, 0.5, 0.2554], ["Zn", "1f", 0.5, 0.5, 0], ["Al", "1h", 0.5, 0.5, 0.5], ["Al", "2s", 0.5, 0, 0.2473]], "relaxed_in": "r²SCAN", "before_relaxation": {"source": "a calculated one from the Alexandria database", "space_group": "Pmmm", "cell": {"a": 3.012, "b": 4.28, "c": 8.55}, "sites": [["Ir", "1a", 0, 0, 0], ["Ir", "1c", 0, 0, 0.5], ["Ir", "2r", 0, 0.5, 0.2565], ["Zn", "1f", 0.5, 0.5, 0], ["Al", "1h", 0.5, 0.5, 0.5], ["Al", "2s", 0.5, 0, 0.247]]}}, "notes_on_the_results": {"notes": ["The crystal lies 7 meV per atom above another structure of this formula, one built by analogy with a form of Sc₄ZnAl₃, in space group R-3m. That structure has a formation energy of −0.890 eV per atom and 13.4 Å³ per atom, and is listed with 8 atoms in its primitive cell. On its own mesh of k-points, that structure's gap is zero in r²SCAN.", "The relaxed crystal is itself among the listed phases, one from Alexandria.", "No lower state came from starting with parallel spins."]}, "run_times": {"relaxation_and_ground_state": ["The learned potential PET-MAD, first guess at the structure, which DFT may not use (8 atoms): 10 s on 4 vCPUs (AMD EPYC).", "Our DFT code, r²SCAN single point, 5 runs (8 atoms): from 9 s (288 k-points, light settings) to 18 s (840 k-points) on 4 vCPUs (AMD EPYC), summing to 65 s.", "Our DFT code, r²SCAN relaxation (8 atoms, 378 k-points, 5 steps): 8 s on 16 vCPUs (AMD EPYC).", "Our DFT code, r²SCAN single point with band energies (8 atoms, 420 k-points, bands at 366 k-points): 8 s on 16 vCPUs (AMD EPYC).", "Our DFT code, r²SCAN single point with density of states (8 atoms, 216 k-points, 1,728-point k-mesh for the density of states): 12 s on 16 vCPUs (AMD EPYC).", "Our DFT code, r²SCAN+SOC single point with density of states (8 atoms, 216 k-points, 1,728-point k-mesh for the density of states): 22 s on 16 vCPUs (AMD EPYC).", "Together these used 18 vCPU-minutes."]}}